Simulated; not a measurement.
{"formula": "Sr2CaBi2Cu2O8", "space_group": "Ccc2", "property": "magnetic ordering temperature, exchange couplings and magnons", "method": {"name": "r²SCAN linear response, with a classical Monte Carlo", "program": "The DFT code and UppASD 6.0.2"}, "notes": ["These values belong to the calculated collinear order, which may well not be the real one, and another order would have others.", "The spins are turned slightly, with all the electrons free to relax, and the energy is mapped on E = −Σ J e·e over pairs of unit vectors, so a positive J favours parallel spins.", "The response leaves out the U with which the crystal was relaxed.", "The Curie–Weiss temperature is much rougher than an ordering temperature, and can have the wrong sign where couplings compete.", "A coupling's neighbours are the number of such pairs that an atom of its first site has, on average.", "With the same couplings, quantum spins S would have mean-field and Curie–Weiss temperatures (S + 1)/S times as large as these classical ones.", "The values leave out spin–orbit coupling.", "The remaining notes are on the crystal's structure and ground state.", "In our tests on ten oxides and oxychlorides of divalent Cu, the gap in r²SCAN with a U missed measured ones by 0.4 eV on average, and was from 1.0 too narrow to 0.4 too wide.", "r²SCAN+U+rVV10 can choose the wrong magnetic order, or give one to a crystal that really has none.", "Where Cu is beyond divalent, the gap and the moments can be false: r²SCAN with a U gave both to LaCuO₃, whose films are paramagnetic metals (Wang et al., arXiv:2504.07369, 2025)."], "caution": "Some of these results are doubtful; see the notes after them.", "values": {"neel_temperature_K": 257, "mean_field_temperature_K": 445, "curie_weiss_temperature_K": -332, "model_keeps_the_order": true, "magnon_bandwidth_meV": 567, "fastest_magnon_speed_km_per_s": 180, "mean_spins_with_what_they_induce_μB": {"Cu": 0.59}, "chief_couplings": [{"pair": "Cu–Cu", "distance_Å": 3.04, "neighbours": 1, "spins": "opposed", "J_meV": -1.5}, {"pair": "Cu–Cu", "distance_Å": 3.82, "neighbours": 4, "spins": "opposed", "J_meV": -21.4}, {"pair": "Cu–Cu", "distance_Å": 5.36, "neighbours": 2, "spins": "parallel", "J_meV": 8.4}, {"pair": "Cu–Cu", "distance_Å": 5.43, "neighbours": 2, "spins": "parallel", "J_meV": 7.9}, {"pair": "Cu–Cu", "distance_Å": 7.63, "neighbours": 4, "spins": "parallel", "J_meV": -5.8}, {"pair": "Cu–Cu", "distance_Å": 8.48, "neighbours": 4, "spins": "opposed", "J_meV": -1.8}, {"pair": "Cu–Cu", "distance_Å": 10.72, "neighbours": 2, "spins": "parallel", "J_meV": 2.3}]}, "structure": {"cell": {"a": 5.433, "b": 31.061, "c": 5.358}, "sites": [["Sr", "8d", 0.2462, 0.1451, 0], ["Ca", "4c", 0.25, 0.25, 0.0006], ["Bi", "8d", 0.231, 0.4478, 0.5326], ["Cu", "8d", 0.2496, 0.2989, 0.5004], ["O", "8d", 0.0003, 0.3013, 0.2501], ["O", "8d", 0.0005, 0.2003, 0.7509], ["O", "8d", 0.1459, 0.4444, 0.9249], ["O", "8d", 0.2214, 0.1159, 0.4958]], "relaxed_in": "r²SCAN+U+rVV10 (U = 3 eV on Cu)", "starting_structure": "a calculated one from the Alexandria database"}, "ground_state": {"method": "r²SCAN+U+rVV10", "program": "dft", "energy_above_hull_meV_per_atom": 20, "magnetic_order": "antiferromagnetic"}, "notes_on_the_results": {"notes": ["In this calculation it has a gap of only 0.09 eV. That is judged on a k-mesh, between whose points so narrow a gap may close.", "All of one atom's couplings add up to: Cu +115 meV. In such a sum each counts as positive where it favours this order. The model fades them out between 7 and 14 Å, and each sum is of the faded ones, though the chief couplings are given whole. In the model, parallel spins lie 100 meV per spin above this order, with the structure held.", "In the model this order is stable against every small turn, so no spiral, canting or other order lies lower. But the DFT code, with all the couplings that its k-mesh gives and none faded out, warned that the order is unstable. So it is doubtful that the order holds, though the model keeps it.", "In one direction its order has next to no stiffness, since its layers or chains are hardly coupled or since couplings cancel, and a lone layer or chain of such spins never quite orders. So the Monte Carlo's figure is only an estimate: the temperature at which the order spreads across the finite sample that was simulated, or across one of its layers. Whether and where the real crystal orders would depend on its anisotropy and on quantum fluctuations, which are left out.", "The magnons are from linear spin-wave theory without anisotropy. The long waves' speed in the slowest direction couldn't be settled. The highest magnons lie above this calculation's gap of about 0.09 eV, though the theory assumes that they lie far below the electrons' own excitations. So their bandwidth may be far too high.", "The response is on a k-mesh of 196 points, with a smearing of 0.1 eV. The DFT code warned that this smearing is too wide for a gap on that mesh, so the couplings may be far from those at 0 K.", "On Cu, r²SCAN's magnons are probably too high, as Sr₂CuO₂Cl₂'s are by nearly half."]}, "run_times": {"this_property": ["r²SCAN single point (30 atoms, 30 k-points, spin-polarised, light settings): 48 s on 16 vCPUs (AMD EPYC).", "r²SCAN single point with exchange couplings (30 atoms, 196 k-points, spin-polarised): 13 min on 60 vCPUs (Intel Xeon).", "UppASD, classical Heisenberg Monte Carlo temperature scan with the model's ground state and spin waves (4 spins and 186 couplings per cell, supercells of some thousands of spins): 3.2 min on 2 vCPUs (AMD EPYC).", "Together these used 14 vCPU-hours."]}}